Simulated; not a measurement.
{"formula": "YRh2Si", "space_group": "P6_3/mmc", "property": "electron–phonon coupling and superconductivity", "method": {"name": "Harmonic phonons and their coupling to the electrons by linear response in r²SCAN, without spin–orbit coupling, and then the isotropic Eliashberg equations, with an assumed μ* of 0.13, the conventional value (arXiv:cond-mat/9604124), which we take at the phonons' root mean square energy", "program": "dft", "known_error": "In our tests on 39 superconductors it gave 0.3 to 5.5 times the measured transition temperature, and typically 1.3 times, on 20 its λ was typically 1.5 times the value inferred from experiment, and a few metals that hardly superconduct, or don't, got transitions of up to 12 K."}, "notes": ["The mesh of phonons stands for a supercell 11 Å wide. The electrons' smearing of 0.4 eV, with which the phonons were calculated, can hide a weak charge-density wave. For the sums over the Fermi surface, the phonons and their coupling were interpolated onto a much denser mesh.", "A transition temperature of zero means that none was found down to 0.1 K.", "The remaining notes are on the crystal's structure and ground state.", "A real form can lie above another if it is made at high pressure or temperature. DFT can also misrank two forms, as r²SCAN puts rutile above anatase, and hcp Co above bcc."], "caution": "Some of these results are doubtful; see the notes after them.", "values": {"electron_phonon_coupling_lambda": 0.3, "lambda_by_the_element_that_moves": {"Y": 0.08, "Rh": 0.16, "Si": 0.06}, "three_lowest_branches_share_of_lambda_percent": 15, "most_strongly_coupled_share_of_the_zone_that_gives_half_of_lambda_percent": 43, "superconducting_temperature_K": 0.0, "superconducting_temperature_at_other_mu_star_K": {"0.10": 0, "0.16": 0}, "superconducting_temperature_anisotropic_K": 0.0, "sommerfeld_coefficient_with_phonon_enhancement_mJ_per_K2_per_mol_of_formula_units": 3.3, "states_of_both_spins_at_fermi_level_per_eV_per_atom": 0.27, "plasma_energy_eV": 3.1, "root_mean_square_fermi_speed_1e6_m_per_s": 0.49, "coupling_weighted_logarithmic_mean_phonon_energy_meV": 15, "coupling_weighted_root_mean_square_phonon_energy_meV": 21, "lambda_times_mean_square_phonon_energy_meV2": 130, "phonon_energy_below_which_half_of_lambda_lies_meV": 15, "highest_phonon_energy_meV": 54}, "structure": {"cell": {"a": 5.516, "c": 15.04}, "sites": [["Y", "2c", "1/3", "2/3", 0.25], ["Y", "4f", "1/3", "2/3", 0.0365], ["Rh", "12k", 0.1662, 0.3324, 0.6315], ["Si", "2a", 0, 0, 0], ["Si", "2b", 0, 0, 0.25], ["Si", "2d", "1/3", "2/3", 0.75]], "relaxed_in": "r²SCAN", "starting_structure": "a calculated one from the Materials Project"}, "ground_state": {"method": "r²SCAN", "program": "dft", "energy_above_hull_meV_per_atom": 21, "magnetic_order": "none"}, "notes_on_the_results": {"notes": ["The density of states is averaged over much less than 0.1 eV, and a mean over that range differs from it.", "With an eighth of the points on the mesh for the Fermi surface, λ comes out within 1%. The density of states on the mesh for the Fermi surface is 4% above the converged one, so λ is probably about as much too high. The figure that is given for the states at the Fermi level is the converged one, and not the mesh's. The phonons' own mesh wasn't refined. At q = (0, 0, 0.5) and q = (0.5, 0, 0.5) in the reciprocal axes of the cell that is given, where a distortion would double the primitive cell, the phonons are merely interpolated, so an instability there could be missed.", "The remaining notes are on the crystal's structure and ground state.", "The crystal lies 21 meV per atom above another structure of this formula, one built by analogy with a form of CeRh₂Si, in space group Cmcm."]}, "run_times": {"this_property": ["r²SCAN single point (24 atoms, 32 k-points): 11 s on 4 vCPUs (AMD EPYC).", "r²SCAN single point (24 atoms, 324 k-points): 17 s on 16 vCPUs (AMD EPYC).", "r²SCAN relaxation (24 atoms, 147 k-points, 2 steps): 10 s on 16 vCPUs (AMD EPYC).", "r²SCAN DFPT electron–phonon coupling with its ground state, Boltzmann resistivity and Eliashberg equations (24 atoms, 108 k-points, 4-point q-mesh, 2,048-point fine k- and q-mesh): 43 min on 60 vCPUs (Intel Xeon).", "Together these used 44 vCPU-hours."]}}